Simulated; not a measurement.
{"formula": "SnNb2O6", "space_group": "C2/c", "property": "core-level binding energy in X-ray photoemission", "of": {"line": "Sn 3d5/2"}, "method": {"name": "HSE06 without the valence electrons' spin–orbit coupling, with a core electron taken out of one atom in a supercell of 72 atoms, and the valence electrons relaxed (ΔSCF)", "program": "dft", "known_error": "In our tests without moments, this calculation in HSE06 put 15 measured lines of elements past Ti too low by 0.4 to 2.8 eV, so only differences between one element's crystals should be set against measurements."}, "notes": ["The hole leaves the supercell charged. The DFT code adds 0.34 eV for its periodic images, with the electrons' permittivity of 5.6 to 7.0 that it gives in r²SCAN.", "Counted from the valence band's top, an energy tells as much of that top as of the atom's charge, and a spectrum that is counted from the Fermi level would lie higher.", "The energies are the calculation's own, with no measured line to set their scale. In the supercell, the DFT code's search for a lower state of the electrons was off. Satellites, vibrations and surfaces are left out.", "The remaining notes are on the crystal's structure and ground state.", "The gap in r²SCAN is typically 20 to 30% too narrow, by our tests."], "structure": {"cell": {"a": 17.168, "b": 4.892, "c": 5.586, "beta": 91.39}, "sites": [["Sn", "4e", 0, 0.2273, 0.25], ["Nb", "8f", 0.1699, 0.2407, 0.6749], ["O", "8f", 0.0729, 0.0804, 0.5929], ["O", "8f", 0.1435, 0.4602, 0.9269], ["O", "8f", 0.2191, 0.0609, 0.3508]], "relaxed_in": "r²SCAN", "starting_structure": "a measured one from the Crystallography Open Database"}, "values": {"binding_energy_from_the_valence_band_top_eV": 482.25, "counted_from": "the valence band's top"}, "ground_state": {"method": "r²SCAN", "program": "dft", "energy_above_hull_meV_per_atom": 0, "magnetic_order": "none"}, "notes_on_the_results": {"notes": ["The same calculation in plain r²SCAN gives 484.99 eV. Part of that difference is the core's own, and alike in all of the element's crystals."]}, "run_times": {"this_property": ["HSE06 single point (18 atoms, 32 k-points): 2.4 min on 16 vCPUs (AMD EPYC).", "r²SCAN DFPT permittivity and Born charges with their ground state (18 atoms, 100 k-points, 768-point k-mesh for the field's response in a reduced basis): 5.5 min on 16 vCPUs (AMD EPYC).", "pydefect, image-charge correction: 2 s on 4 vCPUs (Intel Xeon).", "HSE06 ΔSCF core-level binding energy from a ground state and a spin-polarised core-hole run (72 atoms, 8 k-points): 57 min on 32 vCPUs (AMD EPYC).", "r²SCAN single point (18 atoms, 32 k-points): 5 s on 4 vCPUs (AMD EPYC).", "r²SCAN ΔSCF core-level binding energy from a ground state and a spin-polarised core-hole run (72 atoms, 8 k-points): 1.8 min on 16 vCPUs (AMD EPYC).", "Together these used 33 vCPU-hours."]}}